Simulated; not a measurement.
{"formula": "Pd3Pt", "space_group": "I4/mmm", "property": "Bader charges", "method": {"name": "r²SCAN, with Bader's analysis of the density", "program": "our DFT code", "known_error": "In our tests on over 100 crystals, our DFT code's and VASP's mean charges of an element differed by 0.01 e in the median, and by about 0.3 e at most, in perchlorates, where our DFT code's match a calculation with all the electrons."}, "notes": ["A Bader charge is not an oxidation state: in a salt it's usually smaller, and in an alloy it also counts how the atoms share the space.", "Our own script averages the atoms' charges, and gives any maximum of the density on a bond between two like atoms of a non-metal or metalloid to those atoms.", "Electrons between the atoms, as in an electride, count as an atom's unless the density has a maximum there.", "The values leave out spin–orbit coupling.", "The remaining notes are on the crystal's structure and ground state.", "The magnetic orders were compared without spin–orbit coupling, which is strong on Pt, and can change which is lowest."], "caution": "The crystal's structure or ground state is in some doubt; see the notes after the results.", "values": {"mean_charges_e": {"Pd": 0.07, "Pt": -0.21}, "mean_basin_volumes_Å3": {"Pd": 14.4, "Pt": 16.9}}, "structure": {"cell": {"a": 3.916, "c": 7.842}, "sites": [["Pd", "2a", 0, 0, 0], ["Pd", "4d", 0, 0.5, 0.25], ["Pt", "2b", 0, 0, 0.5]], "relaxed_in": "r²SCAN", "starting_structure": "a calculated one from the Alexandria database"}, "ground_state": {"method": "r²SCAN", "program": "our DFT code", "energy_above_hull_meV_per_atom": 4, "magnetic_order": "ferromagnetic"}, "notes_on_the_results": {"notes": ["The remaining notes are on the crystal's structure and ground state.", "DFT often gives a metal weak moments that the real one lacks, so this one's may not be real."]}, "run_times": {"this_property": ["Our DFT code, r²SCAN single point with Bader charges (4 atoms, 3,456 k-points, spin-polarised): 2.1 min on 4 vCPUs (Intel Xeon)."]}}